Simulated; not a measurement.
{"formula": "In2HfS3", "space_group": "P2_1/m", "property": "Seebeck coefficient against doping and temperature", "of": {"carriers": "holes"}, "method": {"name": "Boltzmann equation at a constant relaxation time, on HSE06's bands with spin–orbit coupling, as our own script fitted them to its levels and r²SCAN's", "program": "The DFT code and BoltzTraP2 26.3.1", "known_error": "In our tests on five undoped semimetals at 300 K, it had the wrong sign in two, and missed the measured coefficients by 8 to 79 μV/K, while it gave another, Fe₂VAl, a false gap of about 1 eV. In later tests with the DFT code on ScAs and WSi₂, whose bands overlap by over 1 eV, it had the right signs, and missed their small coefficients by up to 7 μV/K. In our tests on 16 doped crystals with gaps under 1 eV in r²SCAN, it missed 66 measured coefficients by 20 μV/K in the median, and nine in ten by under 70. Our checks add no k-points between the lines that a note describes, so a value can occasionally be off by several times what they show, above all where many bands cross near an edge, as in a supercell."}, "notes": ["Each mass is that of one parabolic band with as many holes and the same conductivity or Seebeck coefficient. Those are of the holes alone, and count the undoped crystal's own among them.", "The values without an axis are for grains of all orientations side by side. In so low a symmetry the axes are the conductivity's principal ones, which are found anew at each doping and temperature.", "While one sign of carrier conducts, the coefficient depends on how the relaxation time changes with energy, and not on its length. The second set of values has scattering in proportion to the density of states, which in doped crystals missed measurements by more, nearly always falling short, and sometimes had the wrong sign.", "The highest power factor is sought among the dopings of 10¹⁷ to 10²¹ per cm³ that give the coefficient the carriers' own sign, and leave the Fermi level within 0.5 eV of the gap.", "Doping only moves the Fermi level in the static crystal's bands, which is crude at 10²¹ per cm³. Phonon drag and polarons are left out, and whether the crystal can be so doped or so heated isn't calculated."], "caution": "Some of these results are doubtful; see the notes after them.", "values": {"net_doping_per_cm3": [1e+18, 1e+19, 1e+20, 1e+21], "seebeck_coefficient_microvolt_per_K": {"300 K": [69, 222, 78, null], "600 K": [-12, 54, 126, null], "900 K": [-29, -4, 116, null]}, "seebeck_coefficient_with_scattering_by_density_of_states_microvolt_per_K": {"300 K": [null, 196, 51, null], "600 K": [1, 50, 95, null], "900 K": [8, 24, 94, null]}, "seebeck_coefficient_by_axis_microvolt_per_K": {"best conducting": {"300 K": [238, 236, 76, null], "600 K": [130, 167, 129, null], "900 K": [97, 113, 143, null]}, "second": {"300 K": [-228, 143, 94, null], "600 K": [-200, -156, 127, null], "900 K": [-186, -172, 36, null]}, "third": {"300 K": [-104, 203, 68, null], "600 K": [-112, -57, 83, null], "900 K": [-111, -97, 23, null]}}, "conductivity_over_relaxation_time_1e18_per_ohm_m_s": {"300 K": [0.37, 0.95, 8.2, null], "600 K": [2.3, 2.4, 7.7, null], "900 K": [5.4, 5.4, 8.3, null]}, "conductivity_over_relaxation_time_by_axis_1e18_per_ohm_m_s": {"best conducting": {"300 K": [0.68, 2.3, 20, null], "600 K": [3.9, 4.6, 19, null], "900 K": [8.7, 9.2, 19, null]}, "second": {"300 K": [0.34, 0.37, 3.4, null], "600 K": [2.7, 2.2, 3.6, null], "900 K": [6.4, 5.9, 5.1, null]}, "third": {"300 K": [0.08, 0.14, 1.3, null], "600 K": [0.52, 0.48, 1.0, null], "900 K": [1.0, 0.99, 1.0, null]}}, "undoped_seebeck_coefficient_microvolt_per_K": {"300 K": -5, "600 K": -20, "900 K": -31}, "undoped_seebeck_coefficient_with_scattering_by_density_of_states_microvolt_per_K": {"300 K": null, "600 K": -5, "900 K": 7}, "undoped_seebeck_coefficient_by_axis_microvolt_per_K": {"best conducting": {"300 K": 198, "600 K": 125, "900 K": 95}, "second": {"300 K": -266, "600 K": -204, "900 K": -187}, "third": {"300 K": -166, "600 K": -118, "900 K": -113}}, "undoped_conductivity_over_relaxation_time_1e18_per_ohm_m_s": {"300 K": 0.36, "600 K": 2.3, "900 K": 5.4}, "undoped_conductivity_over_relaxation_time_by_axis_1e18_per_ohm_m_s": {"best conducting": {"300 K": 0.59, "600 K": 3.8, "900 K": 8.7}, "second": {"300 K": 0.4, "600 K": 2.7, "900 K": 6.5}, "third": {"300 K": 0.087, "600 K": 0.53, "900 K": 1.0}}, "undoped_carriers_of_each_sign_per_cm3": {"300 K": 2e+18, "600 K": 1.4e+19, "900 K": 3.5e+19}, "fermi_level_below_the_valence_band_top_eV": {"300 K": [-0.05, -0.01, 0.1, null], "600 K": [-0.06, -0.04, 0.08, null], "900 K": [-0.05, -0.04, 0.06, null]}, "conductivity_mass_in_electron_masses": {"300 K": [0.32, 0.32, 0.34, null], "600 K": [0.35, 0.35, 0.37, null], "900 K": [0.38, 0.39, 0.41, null]}, "seebeck_mass_in_electron_masses": {"300 K": [0.69, 0.68, 0.58, null], "600 K": [0.6, 0.6, 0.57, null], "900 K": [0.56, 0.56, 0.54, null]}, "highest_power_factor_over_relaxation_time_1e10_W_per_m_K2_s": {"300 K": 6.6, "600 K": 12, "900 K": 16}, "doping_at_that_power_factor_per_cm3": {"300 K": 3e+19, "600 K": 1e+20, "900 K": 2e+20}, "seebeck_coefficient_at_that_power_factor_microvolt_per_K": {"300 K": 151, "600 K": 122, "900 K": 106}, "gap_of_these_bands_eV": 0.11}, "structure": {"cell": {"a": 8.917, "b": 3.674, "c": 9.018, "beta": 100.08}, "sites": [["In", "2e", 0.0002, 0.25, 0.1793], ["In", "2e", 0.7543, 0.25, 0.5494], ["Hf", "2e", 0.4094, 0.25, 0.8263], ["S", "2e", 0.1527, 0.25, 0.6647], ["S", "2e", 0.499, 0.25, 0.3277], ["S", "2e", 0.6729, 0.25, 0.0044]], "relaxed_in": "r²SCAN+rVV10", "starting_structure": "a calculated one, made by putting other elements into a structure from the Materials Project or the Crystallography Open Database and relaxing it with the learned potential PET-OMat"}, "ground_state": {"method": "r²SCAN+rVV10", "program": "dft", "energy_above_hull_meV_per_atom": 32, "magnetic_order": "none"}, "notes_on_the_results": {"notes": ["The bands are r²SCAN's, corrected by a fit to HSE06's own levels at 38 k-points. Near the edges the fit misses a point that is left out of it by about 1 meV, on average.", "The bands have a gap of 0.11 eV. A narrow gap or an overlap can change much with the method, and these results with it. HSE06 was made self-consistent on a thin k-mesh, which can widen a narrow gap by about 0.05 eV.", "Within 0.3 eV of their top, the valence bands have maxima at the zone-boundary point k = (0, 0, 0.5) (one valley). Here k is in the reciprocal axes of the conventional cell. Valleys with a barrier of under 15 meV between them count as one. Where two bands cross, the interpolation can make the crossing look like a valley.", "The sums count the calculated bands' states within 1.2 eV of the band edges, with BoltzTraP2's limit on the Fermi function's argument (fd._FD_XMAX) set to 60. For the second set, our script finds the mean squared velocity at each energy in bins of 0.005 meV, on up to eight randomly shifted k-meshes.", "BoltzTraP2 interpolated the bands from 2,995 k-points that symmetry leaves distinct, and misses further points near the edges by about 2 meV. The crystal's lattice planes lie up to 8.9 Å apart, so each k-point near a band edge was put on a line of 12 across the zone, at right angles to those planes. As a check, the sums were repeated with lines of half as many, and with a Fourier series that is smoother from one line to the next, and on a coarser mesh of the interpolated bands, each time with other random shifts. That changes the given tables of Seebeck coefficients and conductivities by 4% or less, with a coefficient's size taken as at least 86 μV/K and at most 500. Any that it changes by over 5%, or doesn't give, is null, as is an axis's coefficient wherever its conductivity is. So is any mass or power factor that rests on one, or itself changes by over 10%, or whose best doping isn't settled.", "If the real crystal has a gap, even HSE06 may leave it too narrow or closed, since the structure was relaxed without one, which can move the bonds that set it.", "The undoped crystal's own electrons and holes change the coefficient by 10 μV/K or more up to 10¹⁹ per cm³ at 300 K, up to 10¹⁹ at 600 K and up to 10²⁰ at 900 K, and the second set's often at heavier doping and lower temperature too. Those values, of which some even have their sign reversed, hang on the gap, and on giving electrons and holes the same relaxation time.", "The undoped values hang on the gap, and the coefficient above all on the assumption that electrons and holes have the same relaxation time. At 900 K the two sets disagree even in its sign, so the bands alone don't settle it.", "A Seebeck coefficient is also null where the Fermi level would lie over 0.5 eV beyond the gap, which wasn't calculated.", "The remaining notes are on the crystal's structure and ground state.", "The crystal's relaxation moved far from the starting structure.", "The ground state's bands, in r²SCAN+rVV10, touch or overlap only slightly, and that functional can close a real gap."]}, "run_times": {"this_property": ["r²SCAN single point, 2 runs (12 atoms): 7 s (36 k-points) and 15 s (150 k-points) on 4 vCPUs (AMD EPYC).", "r²SCAN single point with band energies, 2 runs (12 atoms, 90 k-points): 10 s (bands at 48 k-points) and 11 s (bands at 148 k-points) on 16 vCPUs.", "r²SCAN single point with band energies, 2 runs (12 atoms, 90 k-points): 28 s (bands at 15 k-points) and 35 s (bands at 25 k-points) on 4 vCPUs (Intel Xeon).", "r²SCAN+SOC single point with band energies, 13 runs (12 atoms, 72 k-points): from 15 s (bands at 8 k-points) to 54 s (bands at 102 k-points) on 16 vCPUs, summing to 7.1 min.", "Gaussian-process model of a hybrid's correction to the bands, 3 runs: 1 to 2 s each on 4 vCPUs (Intel Xeon), summing to 5 s.", "HSE06+SOC single point with band energies, 3 runs (12 atoms, 18 k-points, light settings): from 94 s (bands at 9 k-points) to 1.8 min (bands at 12 k-points) on 16 vCPUs (AMD EPYC), summing to 5.0 min.", "r²SCAN+SOC single point with band energies, 22 runs (12 atoms, 72 k-points): from 68 s (bands at 102 k-points) to 3.0 min (bands at 103 k-points) on 16 vCPUs (Intel Xeon), summing to 41 min.", "BoltzTraP2, band interpolation and Boltzmann transport, 3 runs (12 atoms, 5 bands): from 1.8 min (2,420 irreducible k-points) to 3.3 min (2,995 irreducible k-points) on 16 vCPUs, summing to 7.9 min.", "BoltzTraP2, band interpolation and Boltzmann transport (12 atoms, 5 bands, 2,995 irreducible k-points): 80 s on 4 vCPUs (AMD EPYC).", "BoltzTraP2, band interpolation and search for valleys (12 atoms, 5 bands, 739 irreducible k-points): 34 s on 4 vCPUs (AMD EPYC).", "Together these used 17 vCPU-hours."]}}